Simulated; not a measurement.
{"property": "XPS core-level shifts at a defect", "host": "monoclinic HfO₂", "formula": "HfO2", "space_group": "P2_1/c", "defect": "F on a site of O next to La on a site of Hf", "symbol": "F_O–La_Hf(-2)", "charge": -2, "series": ["Core-level shifts of F in monoclinic HfO₂", "Core-level shifts of the host's atoms around a guest on a site of O next to La on a site of Hf in monoclinic HfO₂"], "method": "Every value is calculated by DFT, and not measured, in the plane-wave PAW program VASP 6.6.1. The cell has 144 sites, on a lattice from r²SCAN in our DFT code, with one mean-value k-point, a cutoff of 410 eV and the PAW files F, Hf_sv_GW, La and O. The start is the lowest state of this charge in an earlier search of many sites, shapes and spins, in r²SCAN and HSE06. Its relaxation is in the meta-GGA r²SCAN, as a closed shell. That state's bonds, charges and core levels are used to choose at most three atoms, within 5.5 Å of the defect. On that structure, r²SCAN, the screened hybrid HSE06 and the GGA PBEsol give each one's binding energy as the difference of two total energies (ΔSCF), without and with a whole core hole. Its electron leaves the cell, the valence electrons relax, and the atoms and the other core electrons are held. The hole has no spin, and there is no spin–orbit coupling. Such an energy holds a constant of the PAW file, so only its shift is given, from a reference in the same supercell. Our own code aligns each cell with the perfect one by its far atoms' core levels, and takes out the potential of a charged defect's images, as Kumagai and Oba's point charges (Phys. Rev. B 89, 195205) in the crystal's calculated static permittivity. Bader charges are from critic2, with the smooth valence density summed in the whole density's basins, so they can differ from all-electron ones. The warm-ups start from neutral atoms' density, which in a charged cell draws a harmless warning from VASP's mixer (BRMIX).", "definitions": "A positive shift is to a higher binding energy. It's that between two peaks of one sample, with one Fermi level, in the limit of few defects. A defect that moves the Fermi level also moves all the peaks together, which isn't counted. A charged defect's own potential is counted, with no screening by free carriers or by a nearby defect of the other sign. The initial-state part is from the Kohn–Sham core level in the ground state, and the screening part is the rest, which is negative where the electrons screen the hole better than at the reference. The final state is the one that an SCF with a closed shell reached, and there are no satellites, widths or intensities. Few atoms lie beside a dilute defect, so a shift doesn't show that its peak could be seen. A small v is a vacancy.", "lab_check": "This method missed its lab check, whose mark was a mean miss of 25%. On 36 shifts of a host's atom with one or two known bonds changed, r²SCAN's mean miss was 0.63 eV, or 56% of the measured shifts' mean size (59% in HSE06 and 52% in PBEsol). Of the 34 that were measured at 0.3 eV or more, it gave 33 the right sign and 1 almost no shift, but it gave the smaller shift of Si–H in silicon the wrong sign. All are lines of O, C, Si, Ge or As, so no metal's line was checked, and none was measured at a lone defect in a bulk crystal. They are of the same bond at a surface, at an interface or in a film, where its strain, screening and charge differ. Our shift was too large in 13 of the 14 where our defect was charged (mostly O–H), and too small in 15 of the 22 where it was neutral. On 6 shifts between two forms of a guest, mostly in heavily doped or implanted samples, r²SCAN's mean miss was 2.55 eV (89%), with every sign right. Most of that miss is from two shifts in SiO₂ between forms of opposite charge, which it made about 2.5 times too large.", "known_error": "In our tests in r²SCAN, a cell about twice as large moved 35 shifts at 16 charged defects by a mean 0.02 eV (1.5% of their mean size) and at most 0.08, and 12 shifts at 6 neutral ones by a mean 0.04 eV (6%) and at most 0.15, at a deep defect in silicon. A cutoff of 600 eV with harder PAW files for the light elements moved 20 shifts by a mean 0.01 eV (0.7%). Like atoms' core levels in the perfect cells differ by up to 0.04 eV, and mostly by under 0.01, so a shift of under 0.1 eV means little. Searching 61 defects again, with three times the random moves, found a lower state at 7 of their 183 stable charges (4%).", "notes": ["La's own line isn't given, as charge that falls into its 4f shell splits that line.", "In our tests on a few gas molecules, this PAW file for Hf, with its frozen core, made Hf 4f shifts from the HfO₂ molecule's line about 0.3 eV (19%) larger than all-electron ΔSCF's in PySCF."], "lines": [{"line": "F 1s", "atom": "F1", "which": "the defect's own F", "neighbours_in_r²SCAN": "3 Hf at 2.07 to 2.74 Å, 2 O at 2.29 to 2.44 Å and 1 La at 2.42 Å", "Bader_charge_in_r²SCAN_e": -0.82, "against": "the line of F_O(+1) in the same crystal", "shift_eV": {"r²SCAN": -1.68, "HSE06": -1.76, "PBEsol": -1.52}, "agreement_between_methods": "The three methods agree on the sign. They span 0.24 eV, or 15% of their mean size.", "parts_in_r²SCAN_eV": {"initial_state": -1.27, "screening": -0.41}, "alignment_and_images_included_in_r²SCAN_eV": -0.44, "reference_sites_in_r²SCAN": [{"neighbours": "3 Hf at 2.15 to 2.28 Å and 6 O at 2.48 to 2.77 Å", "Bader_charge_e": -0.79}]}, {"line": "Hf 4f", "atom": "Hf3", "which": "the Hf whose bonds the defect changes most, or one of several such, which is on or near a site of its own, 2.1 Å from the nearest part of the defect", "neighbours_in_r²SCAN": "1 F at 2.07 Å and 6 O at 2.11 to 2.29 Å", "Bader_charge_in_r²SCAN_e": 2.17, "against": "the line of Hf in the perfect crystal", "shift_eV": {"r²SCAN": -1.36, "HSE06": -1.49, "PBEsol": -1.12}, "agreement_between_methods": "The three methods agree on the sign. They span 0.37 eV, or 28% of their mean size.", "parts_in_r²SCAN_eV": {"initial_state": -0.56, "screening": -0.8}, "alignment_and_images_included_in_r²SCAN_eV": -0.25, "reference_sites_in_r²SCAN": [{"neighbours": "7 O at 2.04 to 2.25 Å", "Bader_charge_e": 2.65}]}, {"line": "O 1s", "atom": "O5", "which": "the O whose bonds the defect changes most, or one of several such, which is on or near a site of its own, 2.2 Å from the nearest part of the defect", "neighbours_in_r²SCAN": "2 Hf at 1.98 to 2.07 Å and 1 La at 2.23 Å", "Bader_charge_in_r²SCAN_e": -1.29, "against": "the line of O on the same kind of site in the perfect crystal", "shift_eV": {"r²SCAN": -0.79, "HSE06": -0.83, "PBEsol": -0.74}, "shift_from_the_mean_line_of_all_its_sites_eV": {"r²SCAN": -1.04, "HSE06": -1.09, "PBEsol": -0.98}, "agreement_between_methods": "The three methods agree on the sign. They span 0.09 eV, or 11% of their mean size.", "parts_in_r²SCAN_eV": {"initial_state": -0.73, "screening": -0.06}, "alignment_and_images_included_in_r²SCAN_eV": -0.23, "reference_sites_in_r²SCAN": [{"share": 0.5, "neighbours": "4 Hf at 2.14 to 2.25 Å", "Bader_charge_e": -1.35, "shift_from_the_mean_eV": 0.24}, {"is_this_atom's": true, "share": 0.5, "neighbours": "3 Hf at 2.04 to 2.14 Å", "Bader_charge_e": -1.29, "shift_from_the_mean_eV": -0.24}]}], "structure_in_r²SCAN": {"shape": "One F lies between the sites, with 3 Hf at 2.07 to 2.74 Å, 2 O at 2.29 to 2.44 Å and 1 La at 2.42 Å. One La lies 0.31 Å from a 7-fold site of Hf, with 6 O at 2.23 to 2.54 Å and 1 F at 2.42 Å. A 3-fold site of O is empty, 1.14 Å from the F and 1.81 Å from the La. Those two atoms are 2.42 Å apart. The empty site of O is of kind 2 of 2, which has 3 Hf at 2.04 to 2.14 Å in the perfect crystal.", "largest_force_eV_per_Å": 0.04, "triplet_above_the_closed_shell_at_this_structure_and_k_point_eV": 0.83, "nearest_and_most_shifted_atoms": {"columns": "atom, x, y and z (Å from the defect's middle), Bader charge (e), and initial-state shift (eV; F 1s, Hf 4f and O 1s) from its own site in the perfect crystal, or for one of the defect's own atoms from its reference", "rows": ["F1 -0.294 -0.940 -0.506 -0.82 -1.27", "La2 0.892 0.938 0.456 +2.03 –", "Hf3 -1.811 -1.491 0.788 +2.17 -0.56", "Hf4 -1.395 0.646 -1.901 +2.43 -0.44", "O5 -0.042 2.872 1.061 -1.29 -0.73", "O6 -0.091 -0.731 -2.779 -1.28 -0.57", "O7 1.916 -0.568 1.878 -1.35 -0.49", "O8 0.277 1.742 -1.664 -1.29 -0.53", "O9 -0.086 -2.722 1.151 -1.29 -0.53", "O10 2.309 2.174 2.069 -1.35 -0.54", "O11 2.339 -0.580 -0.927 -1.33 -0.57", "O12 2.738 2.226 -0.714 -1.35 -0.62", "O13 -2.957 -0.502 -0.924 -1.39 -0.24", "O14 -0.937 -0.841 2.590 -1.34 -0.09", "Hf15 1.525 -1.926 -2.308 +2.65 -0.26", "O16 0.377 -3.435 -1.563 -1.30 -0.27", "Hf17 -3.841 1.055 0.324 +2.53 -0.53"]}, "references": {"F_O(+1)": "One F lies on a 3-fold site of O, with 3 Hf at 2.15 to 2.28 Å and 6 O at 2.48 to 2.77 Å. The site of O that holds F is of kind 2 of 2, which has 3 Hf at 2.04 to 2.14 Å in the perfect crystal."}, "primitive_cell_Å": ["5.1136 0.0000 -0.0068", "0.0000 5.1816 0.0000", "-0.8647 0.0000 5.2237"], "supercell_matrix": [[-1, 2, -1], [1, 2, 1], [2, -1, -1]], "nearest_image_Å": 12.4}, "run_times": ["r²SCAN relaxation in VASP, with core levels and a triplet's single point (144 atoms): 1,589 s on 16 vCPUs (AMD EPYC).", "r²SCAN relaxation of the perfect cell in VASP, with core levels and Bader charges (144 atoms): 341 s on 16 vCPUs (AMD EPYC).", "r²SCAN relaxation in VASP, with core levels, a triplet's single point and Bader charges (144 atoms): 707 s on 16 vCPUs (AMD EPYC).", "r²SCAN single point in VASP, and its Bader charges in critic2, 3 runs (144 atoms): 202 to 326 s each on 16 vCPUs (AMD EPYC).", "r²SCAN single points without a core hole and with each, in VASP, from a semilocal warm-up, 4 runs (144 atoms): 580 to 1,394 s each on 16 vCPUs (AMD EPYC).", "HSE06 single point without a core hole, in VASP, from a semilocal warm-up, 3 runs (144 atoms): 1,096 to 2,604 s each on 16 vCPUs (AMD EPYC, Intel Xeon).", "HSE06 single point with a core hole, in VASP, from a semilocal warm-up, 7 runs (144 atoms): 1,254 to 2,963 s each on 16 vCPUs (AMD EPYC, Intel Xeon).", "PBEsol single points without a core hole and with each, in VASP, from a semilocal warm-up, 4 runs (144 atoms): 345 to 1,086 s each on 16 vCPUs (AMD EPYC).", "PBEsol single point without a core hole, in VASP, from a semilocal warm-up (144 atoms): 222 s on 16 vCPUs (AMD EPYC)."]}